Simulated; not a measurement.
{"formula": "CeGdO2Te", "space_group": "I4mm", "property": "magnetic ground state among collinear orders", "method": {"name": "r²SCAN", "program": "dft", "known_error": "On compounds of Ce, Yb and the actinides in our tests, it told rightly whether a magnet has a net moment or is an antiferromagnet in 29 of 41, and gave moments to 30 of 43 that have no magnetic order."}, "notes": ["The moments are spins alone, and a site's is that within a sphere whose radius is about 0.4 of its atom's shortest bond.", "The values with spin–orbit coupling rest on a further run, with no atom moved and the spins started along c. All the others leave it out. A small change in Ce's spin doesn't show that the coupling matters little.", "r²SCAN leaves the 4f electron of trivalent Ce at the Fermi level, which can make an insulator a metal. A partly filled 4f shell has several states in r²SCAN, and a calculation can end in one that is up to 0.1 eV per atom above the lowest.", "Beside the open 4f shell of trivalent Ce, Eu or Yb, the gap in r²SCAN usually opens at the 4f levels, and was 4 to 8 times too narrow in our tests on five oxides.", "The moment on Ce is the spin alone, without the orbital moment, which opposes the spin and is usually larger."], "caution": "Some of these results are doubtful; see the notes after them.", "values": {"magnetic_order": "antiferromagnetic", "net_moment_μB_per_formula_unit": 0.0, "site_moments_μB": {"Ce": [0.9, -0.9], "Gd": [6.86, -6.86]}, "with_spin_orbit": {"sizes_of_spin_moments_μB": {"Ce": 0.89, "Gd": 6.83}}, "without_it_on_the_same_k_points": {"sizes_of_spin_moments_μB": {"Ce": 0.9, "Gd": 6.86}}}, "structure": {"cell": {"a": 4.019, "c": 12.793}, "sites": [["Ce", "2a", 0, 0, 0], ["Gd", "2a", 0, 0, 0.3196], ["O", "4b", 0, 0.5, 0.4055], ["Te", "2a", 0, 0, 0.6617]], "relaxed_in": "r²SCAN", "starting_structure": "a calculated one from the Open Quantum Materials Database"}, "ground_state": {"method": "r²SCAN", "program": "dft", "energy_above_hull_meV_per_atom": 7}, "notes_on_the_results": {"notes": ["By their coarse meshes of k-points, the list's energies can be several meV off.", "Spins are opposed in half of the Ce–Gd pairs at 3.66 Å and in half of the Ce–Ce pairs at 4.02 Å. The spins form (101) layers 1.2 to 2.6 Å apart, two up and two down. The pairs that Te bridges at over 140° are Ce–Te–Gd at 7.00 Å (179°), all opposed.", "This is the lowest state found from eight collinear starts. The list's distances and energies, per Ce or Gd atom, are from rougher runs with fewer k-points, on the structure relaxed from parallel spins. With the two compared states relaxed and with the full k-points, this state lies 34 meV per Ce or Gd atom below parallel spins. The list leaves out further states, from +1.0 up.", "In its magnetic order, a distortion strains the crystal by up to 0.3% and shifts atoms by up to 0.03 Å, which is averaged out in the structure that is given. Before that averaging, Ce has 4 O (1 at 2.32, 2 at 2.35 and 1 at 2.37 Å)."]}}